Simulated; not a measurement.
{"formula": "VSbSe4", "space_group": "C2/m", "property": "effective masses", "method": {"name": "r²SCAN+rVV10 without spin–orbit coupling or phonons, as the bare bands' conductivity masses, averaged over each edge's carriers at 300 K", "program": "The DFT code and BoltzTraP2 26.3.1", "known_error": "We have no test on magnets, whose masses depend strongly on the functional."}, "notes": ["The layers lie in the bc plane.", "A carrier's mass is the harmonic mean over directions.", "The distance to the next band is the least at one k-point, among the states within 0.1 eV of the edge.", "The moments are held in their order, which a real crystal may have lost at 300 K. Another order, even of nearly the same energy, can halve or double a heavy mass.", "The remaining notes are on the crystal's structure and ground state.", "The ground state's two gaps alone don't show whether spin–orbit coupling has inverted the bands.", "r²SCAN+rVV10 can choose the wrong magnetic order, or give one to a crystal that really has none."], "caution": "Some of these results are doubtful; see the notes after them.", "values": {"electron_mass_mₑ": 0.53, "electron_masses_by_direction_mₑ": {"along b": 0.21, "at 14° from a": 1.3, "at 14° from the normal to the ab plane": 8.8}, "electron_mass_within_layers_mₑ": 0.4, "electron_density_of_states_mass_mₑ": 1.5, "effective_density_of_conduction_states_at_300_K_per_cm3": 4.8e+19, "distance_to_the_next_conduction_band_of_its_spin_eV": 0.2, "hole_mass_mₑ": 0.47, "hole_masses_by_direction_mₑ": {"at 3° from the normal to the bc plane": 0.19, "along b": 1.6, "at 3° from c": 2.9}, "hole_mass_within_layers_mₑ": 2.0, "hole_density_of_states_mass_mₑ": 1.1, "effective_density_of_valence_states_at_300_K_per_cm3": 2.8e+19, "distance_to_the_next_valence_band_of_its_spin_eV": 0.02}, "structure": {"cell": {"a": 12.345, "b": 3.654, "c": 6.561, "beta": 98.95}, "sites": [["V", "2a", 0, 0, 0], ["Sb", "2d", 0, 0.5, 0.5], ["Se", "4i", 0.1262, 0, 0.3465], ["Se", "4i", 0.3808, 0, 0.1223]], "relaxed_in": "r²SCAN+rVV10", "starting_structure": "a calculated one from the Alexandria database"}, "ground_state": {"method": "r²SCAN+rVV10", "program": "dft", "energy_above_hull_meV_per_atom": 14, "magnetic_order": "antiferromagnetic"}, "notes_on_the_results": {"notes": ["Spin–orbit coupling, which is left out, takes much of r²SCAN+rVV10's gap, so the real masses may be far from these, and even several times lighter.", "The gap of these bands, 0.26 eV, is well under HSE06's, 0.58, but HSE06 can overstate the gaps of such compounds, so either may be the nearer.", "The real crystal may be a metal, without these band edges.", "The magnetic cell is twice as large as the crystal's primitive cell. That folds the bands, so the next band can be the same one, brought from another wavevector.", "The remaining notes are on the crystal's structure and ground state.", "Calculated moments can open a gap as narrow as this crystal's in one that is really a metal, as r²SCAN's do in TaSe₂, though a real gap may also be wider."]}, "run_times": {"this_property": ["r²SCAN+rVV10 single point with band energies, 6 runs (12 atoms, 150 k-points, spin-polarised): from 18 s (bands at 1 k-point) to 53 s (bands at 320 k-points) on 16 vCPUs (AMD EPYC), summing to 3.9 min.", "BoltzTraP2, band interpolation and Boltzmann transport (12 atoms, 14 bands, 634 irreducible k-points): 15 s on 4 vCPUs (AMD EPYC).", "Together these used 64 vCPU-minutes."]}}